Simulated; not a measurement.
{"formula": "MnSc2Se4", "space_group": "C2/m", "property": "orbital make-up of the electronic states", "method": {"name": "r²SCAN, with Löwdin's projections of the states", "program": "our DFT code", "known_error": "In our tests on 61 crystals, our DFT code and VASP agreed within 0.05 eV on a centre and 1 point on a share nine times in ten, but another choice of orbitals often changes a share by 10 to 60% of itself, and typically moves a centre by 0.1 eV, or by 0.3 for an early metal's d and 0.7 for a metal's p."}, "notes": ["Our DFT code projects the states on free atoms' orbitals, made orthogonal by Löwdin's method, and our own script averages over energy, so counts and shares are approximate.", "A shell's centre is the mean energy of the middle 80% of its filled states, over all its element's atoms, and its marks are the means around their 10% and 90% points. Its count includes its share of the bonds, so a formally empty shell has one too.", "Energies are from the valence-band top, and states are counted down to −12 eV, or −17 for Sc 3d and Se 4p. A shell may have gaps between its marks, so its centre is a mean and needn't be a level. Weight in a distant band can pull a mark far out, and the centre too.", "The shares of the highest filled and the lowest empty state are means over any states that are degenerate with them. Those within 0.3 eV can differ, since a flatter band nearby can outweigh that state.", "The rest of the states lies in shells that aren't named, such as most elements' outer s, or in no orbital, as between the atoms. Most metals' empty p shells aren't projected on, so their neighbours' counts and shares take in part of that weight.", "The d shell of Sc is wide enough to take in part of the neighbours' states, so its weight in the filled states can be too high.", "These states are calculated without spin–orbit coupling, which would split Se 4p.", "The remaining notes are on the crystal's structure and ground state.", "r²SCAN can choose the wrong magnetic order, or give one to a crystal that really has none."], "caution": "The crystal's structure or ground state is in some doubt; see the notes after the results.", "values": {"filled_shells": {"Mn 3d": {"electrons_per_atom": 5.3, "centre_eV": -3.1, "lower_mark_eV": -4.2, "upper_mark_eV": -1.2}, "Sc 3d": {"electrons_per_atom": 1.6, "centre_eV": null, "lower_mark_eV": null, "upper_mark_eV": -1.1}, "Se 4p": {"electrons_per_atom": 4.8, "centre_eV": -2.58, "lower_mark_eV": -4.4, "upper_mark_eV": -1.0}}, "shares_within_0.3_eV_of_the_valence_band_top_percent": {"Se 4p": 76, "Mn 3d": 15, "Sc 3d": 7, "the rest": 3}, "shares_within_0.3_eV_of_the_conduction_band_bottom_percent": {"Sc 3d": 59, "Mn 3d": 26, "Se 4p": 8, "the rest": 8}, "shares_of_the_highest_filled_state_percent": {"Se 4p": 87, "Mn 3d": 11, "Sc 3d": 1, "the rest": 1}, "shares_of_the_lowest_empty_state_percent": {"Sc 3d": 59, "Mn 3d": 25, "Se 4p": 7, "the rest": 9}}, "structure": {"cell": {"a": 14.194, "b": 3.839, "c": 6.692, "beta": 117.64}, "sites": [["Mn", "2a", 0, 0, 0], ["Sc", "4i", 0.2634, 0, 0.2758], ["Se", "4i", 0.1221, 0, 0.4443], ["Se", "4i", 0.3684, 0, 0.0244]], "relaxed_in": "r²SCAN", "starting_structure": "a calculated one from the Alexandria database"}, "ground_state": {"method": "r²SCAN", "program": "our DFT code", "energy_above_hull_meV_per_atom": 15, "magnetic_order": "antiferromagnetic"}, "notes_on_the_results": {"notes": ["Part of Sc 3d lies far down, among the s bands, which pull its lower mark down to −8.6 eV, and can pull its centre too, which comes out at −2.61 eV, so neither is given as a value.", "The remaining notes are on the crystal's structure and ground state.", "The crystal lies 15 meV per atom above another structure of this formula, one from the Materials Project in space group Fd-3m.", "Without a U, the gap in r²SCAN of a compound with moments on an open d shell can be several times too narrow."]}, "run_times": {"this_property": ["Our DFT code, r²SCAN single point with density of states (14 atoms, 84 k-points, 675-point k-mesh for the density of states, spin-polarised): 50 s on 16 vCPUs (AMD EPYC)."]}}